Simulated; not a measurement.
{"formula": "Eu2RuRh4B4", "space_group": "Fmmm", "property": "Bader charges", "method": {"name": "r²SCAN, with Bader's analysis of the density", "program": "our DFT code", "known_error": "In our tests on over 100 crystals, our DFT code's and VASP's mean charges of an element differed by 0.01 e in the median, and by about 0.3 e at most, in perchlorates, where our DFT code's match a calculation with all the electrons."}, "notes": ["Sites are numbered by element in the order of the structure's list, and are given only where an element's atoms differ by 0.05 e or more.", "A Bader charge is not an oxidation state: in a salt it's usually smaller, and in an alloy it also counts how the atoms share the space.", "Our own script averages the atoms' charges, and gives any maximum of the density on a bond between two like atoms of a non-metal or metalloid to those atoms.", "Electrons between the atoms, as in an electride, count as an atom's unless the density has a maximum there.", "The remaining notes are on the crystal's structure and ground state.", "r²SCAN puts Eu's filled 4f levels too high, which narrows the gap of a compound of divalent Eu or closes it, and its volume can be 5% too small. It also binds trivalent Eu too weakly, by about 0.6 eV for each Eu atom beyond its usual error, in our test against measurement.", "r²SCAN can choose the wrong magnetic order in a metal."], "values": {"mean_charges_e": {"Eu": 1.41, "Ru": -0.43, "Rh": -0.44, "B": -0.16}, "charges_of_unlike_sites_e": {"Rh1": -0.36, "Rh2": -0.52}, "mean_basin_volumes_Å3": {"Eu": 17.5, "Ru": 17.6, "Rh": 16.2, "B": 8.9}}, "structure": {"cell": {"a": 5.468, "b": 9.994, "c": 11.203}, "sites": [["Eu", "8i", 0, 0, 0.3569], ["Ru", "4a", 0, 0, 0], ["Rh", "8e", 0.25, 0.25, 0], ["Rh", "8f", 0.25, 0.25, 0.25], ["B", "16m", 0, 0.1592, 0.1298]], "relaxed_in": "r²SCAN", "starting_structure": "a calculated one, made by putting other elements into a structure from the Materials Project or the Crystallography Open Database and relaxing it with the learned potential PET-OMat"}, "ground_state": {"method": "r²SCAN", "program": "our DFT code", "energy_above_hull_meV_per_atom": 9, "magnetic_order": "ferromagnetic"}, "run_times": {"this_property": ["Our DFT code, r²SCAN single point with Bader charges (11 atoms, 768 k-points, spin-polarised): 55 s on 16 vCPUs (Intel Xeon)."]}}